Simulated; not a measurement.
{"formula": "AgNb(PO4)2", "space_group": "C2/m", "property": "point defect", "of": {"defect": "Ag on Nb's site"}, "method": {"name": "r²SCAN supercell at one k-point, searched from several starting structures in PBEsol, corrected for its size, and set against HSE06's band edges", "program": "VASP 6.6.1, with our DFT code for the band edges and the permittivity, and pydefect 0.10.1 for the correction"}, "notes": ["Charges from −2 to −4 were calculated, in a supercell of 48 atoms whose images lie 9.6 Å apart. There, at one mean-value k-point, away from Γ, VASP relaxed six defect structures with PBEsol, and then, with r²SCAN, the best at each charge that the defect held. A relaxation stops, often at its first step in the second functional, once it is predicted to gain under 4 meV more in the first or 8 meV in the second, and that gain is counted. One that runs out of steps may have up to 50 meV left. The size correction (after Kumagai and Oba) uses a static permittivity of 7.0 to 11.9 by axis.", "The remaining notes are on the crystal's structure and ground state.", "r²SCAN puts Cu's and Ag's filled d levels too high, so such a compound's gap is typically 0.8 to 1.5 eV too narrow, and can close."], "caution": "Some of these results are doubtful; see the notes after them.", "structure": {"cell": {"a": 8.635, "b": 5.275, "c": 8.038, "beta": 98.95}, "sites": [["Ag", "2a", 0, 0, 0], ["Nb", "2c", 0, 0, 0.5], ["P", "4i", 0.3177, 0, 0.2892], ["O", "4i", 0.1997, 0, 0.4176], ["O", "4i", 0.2401, 0, 0.1112], ["O", "8j", 0.076, 0.2647, 0.6672]], "relaxed_in": "r²SCAN", "starting_structure": "a calculated one from the Alexandria database"}, "values": {"stable_charges": null, "transition_levels": null, "formation_energy_with_fermi_level_at_valence_band_top_eV": null, "formation_energy_with_fermi_level_in_mid_gap_eV": null}, "ground_state": {"method": "r²SCAN", "program": "our DFT code", "energy_above_hull_meV_per_atom": 16, "magnetic_order": "none"}, "notes_on_the_results": {"notes": ["The band edges are HSE06's, by our DFT code, 3.0 eV apart. Aligned by the mean electrostatic potential, HSE06's valence-band top lies 0.82 eV below r²SCAN's, and its conduction-band bottom 0.36 eV above r²SCAN's, whose gap is 1.81 eV with the supercell's settings. Unless it is said below, a deep level stays put while those edges move, so its depth changes by that edge's shift.", "The defect's levels aren't settled, since at a charge of −2 and −4 the whole cell rearranged. Started from the same rearrangement, the perfect supercell gains nothing that matters in PBEsol, so the rearrangement is the defect's own, and reaches too far for this cell.", "These further numbers aren't settled. States at a charge of −2 and −4 aren't counted, since the whole cell rearranged. If they are counted, then by r²SCAN's own states, at −2 and −4, (−2/−4) lies 0.40 eV below the conduction-band bottom. The formation energy in mid-gap is then 2.30 eV, under the conditions of growth that favour the defect most."], "on_the_method": {"known_error": "This sort of defect wasn't checked systematically, but donors' levels deeper than 0.1 eV were 0.4 eV from measured ones on average, and anion vacancies' 0.6 eV; formation energies were 0.5 eV off for Schottky and Frenkel pairs, nearly all in halides, and a like calculation of neutral oxygen vacancies was 0.8 eV off."}}, "run_times": {"this_property": ["Our DFT code, r²SCAN single point (12 atoms, 63 k-points): 8 s on 4 vCPUs (Intel Xeon).", "Our DFT code, HSE06 single point with band energies (12 atoms, 63 k-points, bands at 5 k-points): 1.8 min on 16 vCPUs (Intel Xeon).", "Our DFT code, r²SCAN single point with band energies (12 atoms, 108 k-points, bands at 4 k-points): 8 s on 4 vCPUs (Intel Xeon).", "Our DFT code, r²SCAN DFPT Γ-point phonons, permittivity and Born charges with their ground state (12 atoms, 96 k-points, further k-points of its own for the field's response): 28 s on 16 vCPUs (AMD EPYC).", "pydefect, finite-size charge corrections, 8 runs: 2 to 3 s each on 4 vCPUs (Intel Xeon), summing to 18 s.", "Its runs, timed or not, include those on the perfect crystal, and any on an element, but not those behind its hull of competing phases."]}}